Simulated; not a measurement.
{"property": "capture of carriers at a defect's level", "host": "4H-SiC", "formula": "SiC", "space_group": "P6_3mc", "defect": "F on a site of C next to a vacancy of Si", "symbol": "F_C–v_Si", "level": "(-2/-3)", "lies_on": "the hexagonal site of Si and the quasi-cubic site of C", "series": ["Capture at the levels of F_C–v_Si in 4H-SiC", "Capture at the (-2/-3) level of F_C in 4H-SiC, alone and with a neighbouring defect", "Capture at the (-2/-3) level of v_Si in 4H-SiC, alone and with a neighbouring defect"], "method": "Every value is calculated by DFT, and not measured, in our plane-wave PAW DFT code. Each is under its method's name: the screened hybrid HSE06; DD-r²SCAN, which is r²SCAN with a share of 1/ε∞ = 0.151 of unscreened exact exchange; the middle-range hybrid HISS; or plain r²SCAN, whose gap is too narrow. The cell has 160 sites, on r²SCAN's lattice, with a shifted 2×2×2 k-mesh and smooth cutoffs centred on 510 eV (HSE06 and HISS) and 570 eV (DD-r²SCAN and r²SCAN). Each charge's start came from a search of many sites, shapes and spins in r²SCAN and HSE06, on an earlier build. HSE06 relaxed those starts. To find two states that a downhill path joins, one charge's structure is then given the other charge and relaxed. Each method relaxed both states at those spins, and followed each along the line through the minima, with closed shells kept unpolarised. Lower electronic states were searched for at both minima's structures, and not at the other points. The points take a looser SCF tolerance than the default, which moved a test's energy by under 0.2 meV. Where the carrier leaves its orbital on the defect, the difference of the two curves is extended as a straight line. Levels have Kumagai and Oba's correction (Phys. Rev. B 89, 195205), and count from that method's own band edges. The ions beyond the cell are added, as a second vibration that a point charge displaces, to the relaxation energies, Huang–Rhys factors, light, barriers and cross-sections. Cross-sections follow Alkauskas, Yan and Van de Walle (Phys. Rev. B 90, 075202), on each method's anharmonic curves. All take HSE06's electron–phonon coupling with the bands within 26 meV of the edge, uncorrected for the cell's charge, and a point charge's Sommerfeld factor at HSE06's harmonic mean mass. That analysis is by our own code. There is no spin–orbit coupling, dispersion term, vibrational entropy or narrowing of the gap by vibrations.", "lab_check": {"result": "This kind missed most of the marks that were set before it was compared with measurements. Only its levels passed. The figures are HSE06's, mostly for Si, Ge and GaN, and no gate oxide or silicon nitride was checked.", "levels": "Passed in HSE06 and DD-r²SCAN, and missed in the other two. 55 of 57 were found, and missed by 0.13 eV on average (10% of the gap), and by up to 0.67. DD-r²SCAN's missed by 0.13, HISS's by 0.18 and r²SCAN's by 0.28. Differences within a host missed by 0.14 eV, which is 90% of their mean size, though those over 0.2 eV had the right sign in 93% of pairs. The only three in oxides (Ga₂O₃ and ZnO) were all about 0.4 eV too shallow (34 to 71% of their depth). HSE06's gaps of GaN and AlN are 8% too narrow, and the other hybrids' 5 to 16% too wide. Oxides' gaps may be further off.", "relaxation_energies": "Missed. 20 were too large by 0.17 eV on average (53% of the measured mean), as an offset and not a factor, and the other hybrids' were larger still. In GaN about 0.07 eV of that comes from how the measured ones are defined. Changes within a host were good to 28%, and those over 0.1 eV had the right sign in 96% of pairs. Ten phonon energies were 37% too low, largely as they leave out the ions beyond the cell.", "light": "Missed. All 16 energies were too low, by 0.45 eV on average (17%; DD-r²SCAN's missed by 12% and HISS's by 11%) and by up to 1.3 in ZnO, though changes over 0.2 eV within a host all had the right sign. Ten widths in GaN were within 11% on average, but their order was unreliable.", "cross_sections": "Missed badly. 30 of 44 got a value. The 16 that release under three times their relaxation energy were off by a median factor of 10, and by up to 10⁵. The other 14 were off by a median factor of about 6,000, and by up to 10¹⁰ or more, nearly all too low, as were all 7 at attractive centres.", "barriers": "Missed. The cross-sections' own had a value for only 11, which missed by 0.02 eV on average, or as much as their size. Of the 16 classical barriers on the curves, 8 were under 0.1 eV, and the rest were 0.12 to 2.3 eV. So a high barrier or a small cross-section here doesn't show that the real capture is slow."}, "known_error": "A random sample, of 69 levels of 25 defects, was repeated in HSE06 in a cell about twice as large, at one k-point. In gaps over 2 eV the levels moved by 0.3% of the gap on average, the relaxation energies by 1.5% of their mean and the barriers by 5% of theirs. In narrower gaps those were 1.3%, 7% and 27%, the last mostly in a few cases. Cross-sections typically moved under twofold, but at worst by over 10⁵ (in Ge). By the later, fuller set of those repeats, about one in nine distances between the minima, and one in seven Huang–Rhys factors, moved by 10% or more. Searching 26 crossings in all coordinates changed their barriers by about 20% of their mean, and lowered 5 by over 0.1 eV. In a small cell, VASP's HSE06 repeated 172 sums of the two relaxation energies to 0.3% of their mean in the wider gaps, and to 0.5% in the narrower. In one more it ended in another electronic state, and was 55% higher. A barrier that rests on an extended curve is rough. Searching 61 defects again, with three times the random moves, found a lower state at 7 of their 183 stable charges (4%).", "definitions": "Q is the mass-weighted distance along the straight line from the higher charge's minimum (x = 0) to the lower's (x = 1). A charge's relaxation energy is its energy at the other's structure above its own minimum. Its phonon energy is from the cell's curvature along Q about that minimum, and its Huang–Rhys factor counts the phonons in its relaxation. A barrier on the curves is the least classical energy at which the two states meet, with the carrier at its band's edge. Tunnelling or a crossing off the line can make a real activation energy far lower, and a repulsive centre's field adds to it. Marcus's is (released − λ)²/4λ, for the mean relaxation energy λ, where the two are within twofold. A capture is inverted if it releases more than the final charge's relaxation energy. Light's energies are vertical ones, between the level and that band's edge. They're given where they lie in the gap and both charges keep the carrier on the defect, and don't show that it glows. A width is at half height, for a Gaussian. It takes one vibration along the line for all those in the cell, and so is narrower than they would give wherever soft and stiff ones both take part. A cross-section is for direct capture by many phonons alone, into one final structure, and is the coefficient over √(3kT/m), with the density-of-states mass. It leaves out capture through excited or hydrogen-like states, other vibrations, Auger capture and light, so a real one can be far larger. The carrier is taken to be in its band, though many oxides trap holes by themselves. A host's atom between the sites, with an empty site beside it, has sometimes just swung aside by about 1 Å, with its bonds whole. A small v is a vacancy.", "notes_with_values_in_HSE06_unless_they_name_another_method": ["Some of these results are doubtful; see the notes after them."], "band_gap_eV": {"HSE06": 3.14, "DD-r²SCAN": 3.5, "HISS": 3.68, "r²SCAN": 2.61}, "level_above_valence_band_eV": {"HSE06": 2.86, "DD-r²SCAN": 3.06, "HISS": 3.27, "r²SCAN": 2.5}, "distance_between_the_minima_u½Å": {"HSE06": 0.92, "DD-r²SCAN": 0.95, "HISS": 0.98, "r²SCAN": 0.86}, "longest_move_of_an_atom_Å": {"HSE06": 0.09, "DD-r²SCAN": 0.1, "HISS": 0.1, "r²SCAN": 0.09}, "part_of_each_relaxation_energy_from_ions_beyond_the_cell_eV": 0.09, "states": [{"charge": -2, "net_spin_μB": 1, "structure_in_HSE06": "One F lies 0.87 Å from a 4-fold site of C, with 1 Si at 1.62 Å. A 4-fold site of Si is empty, 1.68 Å from the F.", "relaxation_energy_eV": {"HSE06": 0.38, "DD-r²SCAN": 0.42, "HISS": 0.49, "r²SCAN": 0.32}, "phonon_energy_meV": {"HSE06": 56, "DD-r²SCAN": 57, "HISS": 59, "r²SCAN": 54}, "Huang_Rhys_factor": {"HSE06": 6.0, "DD-r²SCAN": 6.6, "HISS": 7.5, "r²SCAN": 5.0}}, {"charge": -3, "net_spin_μB": 0, "structure_in_HSE06": "One F lies 0.82 Å from a 4-fold site of C, with 1 Si at 1.61 Å. A 4-fold site of Si is empty, 1.73 Å from the F.", "relaxation_energy_eV": {"HSE06": 0.43, "DD-r²SCAN": 0.46, "HISS": 0.51, "r²SCAN": 0.38}, "phonon_energy_meV": {"HSE06": 59, "DD-r²SCAN": 60, "HISS": 62, "r²SCAN": 59}, "Huang_Rhys_factor": {"HSE06": 6.6, "DD-r²SCAN": 6.9, "HISS": 7.6, "r²SCAN": 5.7}}], "electron_capture": {"reaction": "F_C–v_Si(-2) + e⁻ → F_C–v_Si(-3)", "centre": "repulsive", "energy_released_eV": {"HSE06": 0.28, "DD-r²SCAN": 0.45, "HISS": 0.41, "r²SCAN": 0.1}, "barrier_on_the_curves_eV": {"HSE06": 0.01, "DD-r²SCAN": 0.0, "HISS": 0.0, "r²SCAN": 0.05}, "Marcus's_barrier_eV": {"HSE06": 0.01, "DD-r²SCAN": 0.0, "HISS": 0.0, "r²SCAN": 0.04}, "absorbed_light_that_frees_the_carrier_eV": {"HSE06": 0.66, "DD-r²SCAN": 0.87, "HISS": 0.91, "r²SCAN": 0.42}, "doubts_on_the_cross_section": "The coupling was taken at a minimum beyond the stretch over which the curves follow one orbital, so it may be another orbital's.", "direct_multiphonon_cross_section_at_300_K_cm²": {"HSE06": 9.6e-21, "DD-r²SCAN": 1.6e-20, "HISS": 1.4e-20, "r²SCAN": 2.3e-21}, "its_range_among_the_hybrids_in_decades": 0.2, "in_HSE06": {"coupling_eV_per_u½Å": 0.0057, "coupling_taken_at": "F_C–v_Si(-3)", "Sommerfeld_factor_at_300_K": 0.00034, "coefficient_at_300_K_cm³_per_s": 1.9e-13, "cross_section_cm²": {"150 K": 9.2e-22, "450 K": 2.6e-20}, "its_activation_energy_near_300_K_eV": 0.07}}, "hole_capture": {"reaction": "F_C–v_Si(-3) + h⁺ → F_C–v_Si(-2)", "centre": "attractive", "energy_released_eV": {"HSE06": 2.86, "DD-r²SCAN": 3.06, "HISS": 3.27, "r²SCAN": 2.5}, "barrier_rests_on_an_extended_curve_in": "HSE06, DD-r²SCAN, HISS and r²SCAN", "barrier_on_the_curves_eV": {"HSE06": "over 2.5", "DD-r²SCAN": "over 2.5", "HISS": "over 2.5", "r²SCAN": "over 2.5"}, "Marcus's_barrier_eV": {"HSE06": "over 2.5", "DD-r²SCAN": "over 2.5", "HISS": "over 2.5", "r²SCAN": "over 2.5"}, "emitted_light_eV": {"HSE06": 2.48, "DD-r²SCAN": 2.64, "HISS": 2.78, "r²SCAN": 2.18}, "its_width_at_0_K_eV": {"DD-r²SCAN": 0.37, "HISS": 0.43, "r²SCAN": 0.31}, "doubts_on_the_cross_section": "In HSE06 the capture releases over three times its relaxation energy, where one vibration gives far too little, and other routes usually take over. An attractive centre often captures much faster through its hydrogen-like states.", "direct_multiphonon_cross_section_at_300_K_cm²": {"HSE06": "under 1e-24", "DD-r²SCAN": "under 1e-24", "HISS": "under 1e-24", "r²SCAN": "under 1e-24"}, "in_HSE06": {"coupling_eV_per_u½Å": 0.02, "coupling_taken_at": "F_C–v_Si(-2)", "Sommerfeld_factor_at_300_K": 40.0}}, "agreement_between_methods": {"the_level_lies": {"in the gap's upper half": "HSE06, DD-r²SCAN, HISS and r²SCAN"}, "the_lower_barrier_on_the_curves_is": {"the electron's": "HSE06, DD-r²SCAN, HISS and r²SCAN"}, "the_electron's_capture_is": {"not inverted": "HSE06, DD-r²SCAN, HISS and r²SCAN"}, "the_hole's_capture_is": {"inverted": "HSE06, DD-r²SCAN, HISS and r²SCAN"}, "range_of_λ_among_the_hybrids_as_percent_of_its_mean": 21}, "atoms_in_HSE06": {"orbital_that_takes_the_carrier": "By Löwdin's projections at x = 0.5 and one k-point, which can make like atoms differ, it has 58% on C3 (mostly p) and 7% on C2 (mostly p), and 5% on the half of the atoms that is furthest from the defect.", "bonds_and_near_distances_that_change_most_Å_from_-2_to_-3": ["C3–Si4 1.829 → 1.770", "C3–Si3 1.838 → 1.780", "Si5–C3 1.828 → 1.775", "C1–F1 3.420 → 3.467", "C3–F1 2.752 → 2.797", "C4–Si3 1.895 → 1.922", "C1–C2 3.329 → 3.354", "Si3–C5 1.872 → 1.897", "Si5–C6 1.878 → 1.901"], "shortest_distances_between_a_vacancy's_neighbours_Å": ["C–F 2.75 → 2.80 (3.08 in the perfect crystal)", "C–F 2.78 → 2.80 (3.08 in the perfect crystal)", "C–C 3.34 → 3.33 (3.08 in the perfect crystal)", "C–C 3.33 → 3.35 (3.09 in the perfect crystal)", "C–C 3.38 → 3.36 (3.09 in the perfect crystal)", "C–F 3.42 → 3.47 (3.09 in the perfect crystal)"], "columns": "atom | place at x = 0, in Å from the defect's middle | move to x = 1, in Å | moments at x = 0 and 1, in μB | Bader charges likewise", "nearest_atoms": ["F1 | -0.03 -0.57 -0.61 | 0.07 -0.06 -0.01 | 0.01 0.00 | -0.94 -0.94", "Si1 | 0.03 -1.08 -2.15 | 0.00 0.00 -0.02 | 0.00 0.00 | 2.99 2.99", "C1 | 0.02 0.54 2.62 | 0.02 -0.01 0.03 | 0.03 0.00 | -2.75 -2.78", "C2 | 1.67 1.56 -0.08 | 0.03 -0.01 0.00 | 0.04 0.00 | -2.75 -2.78", "C3 | -1.67 1.58 -0.11 | 0.04 -0.03 0.02 | 0.56 0.00 | -2.28 -2.78", "Si2 | -1.31 -2.17 0.71 | -0.01 0.01 0.01 | 0.00 0.00 | 2.14 2.12", "C4 | -1.55 -0.28 -2.64 | 0.00 0.00 0.01 | 0.00 0.00 | -2.89 -2.89", "Si3 | -1.50 1.49 -1.94 | -0.01 0.01 0.08 | 0.05 0.00 | 2.88 2.87", "Si4 | -3.00 0.55 0.62 | 0.04 0.04 -0.03 | 0.05 0.00 | 2.86 2.86", "Si5 | -1.48 3.24 0.62 | -0.02 -0.06 -0.03 | 0.05 0.00 | 2.87 2.87", "C5 | 0.04 2.36 -2.55 | -0.01 0.00 0.01 | 0.00 0.00 | -2.87 -2.86", "C6 | 0.04 4.14 -0.02 | -0.01 -0.01 0.00 | 0.00 0.00 | -2.87 -2.87"]}, "curves_in_HSE06": {"columns": "x | Q in u½Å | the cell's energy in eV above its own minimum, of F_C–v_Si(-2) | of F_C–v_Si(-3). Brackets mark a point that the curve leaves out, as one charge's electrons are changing their state there or before it, and a dash one that wasn't obtained.", "points": ["-2.89 | -2.67 | 2.587 | (4.358)", "-2.10 | -1.94 | 1.392 | 2.947", "-1.37 | -1.27 | 0.598 | 1.807", "-0.67 | -0.62 | 0.142 | 0.929", "0.00 | 0.00 | 0.000 | 0.344", "0.25 | 0.23 | 0.020 | 0.195", "0.50 | 0.46 | 0.078 | 0.088", "0.75 | 0.69 | 0.173 | 0.022", "1.00 | 0.92 | (0.291) | 0.000", "1.63 | 1.51 | (0.536) | 0.144", "2.28 | 2.11 | – | 0.606", "2.94 | 2.71 | – | 1.405", "3.62 | 3.35 | – | 2.604"]}, "host_crystal": {"primitive_cell_Å": ["3.0779 0.0000 0.0000", "-1.5390 2.6655 0.0000", "0.0000 0.0000 10.0772"], "supercell_matrix": [[0, 4, 0], [2, -1, -1], [-5, -2, 0]], "nearest_image_Å": 12.3, "means_over_directions_in_r²SCAN": {"optical_permittivity": 6.64, "static_permittivity": 10.0, "mean_longitudinal_optical_phonon_meV": 121}, "masses_of_one_band_and_valley_in_HSE06": {"electron": {"density_of_states": 0.35, "harmonic_mean": 0.34}, "hole": {"density_of_states": 1.6, "harmonic_mean": 0.68}}}, "notes_on_the_results": {"notes_with_values_in_HSE06_unless_they_name_another_method": ["This F_C–v_Si(-3) lies 0.03 eV above the lowest that was found at that charge, which lies on the hexagonal site of C and the quasi-cubic site of Si. The level between the two charges' lowest states, which needs a change of site, is at 2.83 eV from the valence band's edge.", "In HSE06 the carrier changes its orbital on the defect between the minima. The curves keep to one orbital, so barriers beyond that change are less sure."]}, "run_times": ["HSE06 relaxation and search for lower electronic states in our DFT code, 3 runs (159 atoms): 26 to 35 s each on one H200.", "HSE06 in our DFT code: both charges' relaxations, the points of both curves, and the searches for lower electronic states (159 atoms): 187 s on one H200.", "HSE06 relaxation of the perfect supercell, and band edges in the primitive cell, in our DFT code (160 atoms): 17 s on one H200.", "HSE06 electron–phonon couplings with the band edges in our DFT code (159 atoms): 129 s on one H200.", "DD-r²SCAN in our DFT code: both charges' relaxations, the points of both curves, and the searches for lower electronic states (159 atoms): 298 s on one H200.", "DD-r²SCAN relaxation of the perfect supercell, and band edges in the primitive cell, in our DFT code (160 atoms): 17 s on one H200.", "HISS in our DFT code: both charges' relaxations, the points of both curves, and the searches for lower electronic states (159 atoms): 218 s on one H200.", "HISS relaxation of the perfect supercell, and band edges in the primitive cell, in our DFT code (160 atoms): 24 s on one H200.", "r²SCAN in our DFT code: both charges' relaxations, the points of both curves, and the searches for lower electronic states (159 atoms): 882 s on 32 vCPUs (AMD EPYC).", "r²SCAN relaxation of the perfect supercell, and band edges in the primitive cell, in our DFT code (160 atoms): 28 s on 32 vCPUs (AMD EPYC)."]}